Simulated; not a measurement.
{"formula": "Pd7Au5", "space_group": "C2/m", "property": "Bader charges", "method": {"name": "r²SCAN, with Bader's analysis of the density", "program": "our DFT code", "known_error": "In our tests on over 100 crystals, our DFT code's and VASP's mean charges of an element differed by 0.01 e in the median, and by about 0.3 e at most, in perchlorates, where our DFT code's match a calculation with all the electrons."}, "notes": ["Sites are numbered by element in the order of the structure's list, and are given only where an element's atoms differ by 0.05 e or more.", "A Bader charge is not an oxidation state: in a salt it's usually smaller, and in an alloy it also counts how the atoms share the space.", "Our own script averages the atoms' charges, and gives any maximum of the density on a bond between two like atoms of a non-metal or metalloid to those atoms.", "Electrons between the atoms, as in an electride, count as an atom's unless the density has a maximum there.", "The values leave out spin–orbit coupling."], "values": {"mean_charges_e": {"Pd": 0.05, "Au": -0.07}, "charges_of_unlike_sites_e": {"Au1": -0.11, "Au2": -0.08, "Au3": -0.05}, "mean_basin_volumes_Å3": {"Pd": 15.2, "Au": 17.1}}, "structure": {"cell": {"a": 14.647, "b": 2.819, "c": 10.53, "beta": 117.87}, "sites": [["Pd", "2a", 0, 0, 0], ["Pd", "4i", 0.1385, 0, 0.7484], ["Pd", "4i", 0.1661, 0, 0.4985], ["Pd", "4i", 0.4727, 0, 0.7494], ["Au", "2d", 0, 0.5, 0.5], ["Au", "4i", 0.1943, 0, 0.2538], ["Au", "4i", 0.336, 0, 0.0033]], "relaxed_in": "r²SCAN", "starting_structure": "a calculated one from the Alexandria database"}, "ground_state": {"method": "r²SCAN", "program": "our DFT code", "energy_above_hull_meV_per_atom": 36, "magnetic_order": "none"}, "run_times": {"this_property": ["Our DFT code, r²SCAN single point with Bader charges (12 atoms, 480 k-points): 23 s on 16 vCPUs (AMD EPYC)."]}}